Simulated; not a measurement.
{"material": "Ca₀.₅Pb₀.₅TiO₃/KTaO₃ on SrTiO₃(001)", "family": "junctions of perovskite oxides", "design": {"substrate": "SrTiO3", "face": "001", "first": "Ca0.5Pb0.5TiO3", "second": "KTaO3"}, "junction": "Ca₀.₅Pb₀.₅TiO₃/KTaO₃ on SrTiO₃(001)", "structure": "perovskite", "substrate": "SrTiO₃", "face": "(001)", "method": {"program": "dft", "version": "0.2.0 for most permittivities and relaxations of superlattices", "settings": "PAW at 520 eV. Each layer is relaxed in r²SCAN as a strained bulk crystal. Its band edges are those of a dielectric-dependent hybrid, which is PBE0 with its share of exact exchange set once to the inverse of the layer's electronic permittivity in r²SCAN. r²SCAN adds the shifts from a finer k-mesh and from spin–orbit coupling. The potentials at the atoms of an r²SCAN superlattice line up the two layers, whose middles are held while the interfaces relax, and the barriers are the mean of its two interfaces'."}, "check_against_measurements": {"summary": "The barrier for holes was compared with five measured junctions (Schafranek et al., 2011; Treske et al., 2015; Baniecki et al., 2017; Kim et al., 2019; Hoffmann et al., 2026), which are too few for a verdict. Two of the five are photoemission values that their authors think 0.3 and 0.4 eV too small, and two more junctions were left out since laboratories disagree. Its mean error was 0.58 eV in a value, more than the measured values' mean size of 0.34 eV, and 0.43 eV in a change between two junctions, which beats predicting no change (0.73 eV) only through one of the five. Two barriers calculated as 1.1 eV were measured as 0.16 and 0.30 eV, and one calculated as −0.54 eV as 0.15 eV. HSE06, which hadn't been chosen beforehand, did better on the same five, with 0.37 eV in a value and 0.16 eV in a change. The barrier for electrons did worse than predicting no change, with a mean error of 1.2 eV on six junctions, whose values were derived from valence offsets and gaps, or from tunnelling fits that their authors call underestimates (Kim et al., 2017 and 2019; Cho et al., 2021). Alloys and the gaps are unchecked.", "properties": {"barrier for holes": {"bar": "missed, with too few cases, an error in a change of 0.43 eV, against a bar of 0.35 and 0.73 for predicting no change, and an error in a value of 0.58 eV, against a bar of 0.17", "least_change_taken_as_resolved": "0.75 eV"}}, "failed": {"barrier for electrons": "an error in a change of 0.83 eV, against a bar of 0.13 and 0.27 for predicting no change"}}, "warnings": "An alloy is one small ordered cell, the interfaces are undoped, and the atoms don't vibrate. Whether a layer could be grown, or would relax its strain, separate or take another structure, is untested. Each bulk layer keeps a centre of inversion, so a ferroelectric is calculated unpolarised. The superlattice's free planes can polarise. In five junctions with a titanate, barring their moves in the plane changed the r²SCAN line-up by up to 0.05 eV. Relaxed in the DFT code's r²SCAN, eleven alloys' lattice constants lay from 0.1% below to 0.8% above the interpolated ones, so an alloy's strains can be out by that much. Two B cations in equal amounts are in rock-salt order, whose gap may be far from a random alloy's. The layers share an AO plane at one interface and a BO₂ plane at the other, and the barriers are the mean of the two. Those planes leave no charge even where the cations' valences differ, so any electron gas is left out.", "definitions": "The barrier for electrons is the second layer's conduction edge less the first's, and that for holes is the first's valence edge less the second's. Of the four methods, the last is the result, and the only one that the check against measurements speaks of. The substrate only sets the lattice in the plane. Strain is positive under tension, against a lattice that in an alloy is interpolated linearly between calculated ones.", "barriers_from_the_first_layer_into_the_second_eV": {"r²SCAN": {"electrons": 0.041, "holes": 1.128}, "HSE06": {"electrons": -0.125, "holes": 1.459}, "dielectric-dependent hybrid": {"electrons": 0.089, "holes": 1.623}, "that hybrid with spin–orbit coupling": {"electrons": -0.039, "holes": 1.634}}, "calculated_alignment": "between straddling and staggered, as one barrier is under 0.1 eV", "layers": [{"material": "Ca₀.₅Pb₀.₅TiO₃", "is_an_ordered_model_of_an_alloy": true, "strains_along_the_cell_vectors_in_the_plane_percent": [0.75, 0.75], "principal_strains_in_the_plane_percent": [0.75, 0.75], "strain_along_the_growth_percent": -0.48, "mean_bonds_A": {"Ti–O": 1.968}, "mean_B_O_B_angles_degrees": {"in the plane": 164.0, "across the plane": 160.9}, "electronic_permittivity_r2scan": 6.59, "share_of_exact_exchange": 0.152, "orbitals_of_the_edges_r2scan": {"valence": {"O 2p": 0.715, "Pb 6s": 0.28}, "conduction": {"O 2p": 0.007, "Ti 3d": 0.991}}, "gap_eV": {"r²SCAN": 1.511, "HSE06": 2.306, "dielectric-dependent hybrid": 2.287, "that hybrid with spin–orbit coupling": 2.259}, "structure_before_relaxing_A": {"symbols": ["O", "O", "O", "O", "O", "O", "O", "O", "O", "O", "O", "O", "Ti", "Ti", "Ti", "Ti", "Ca", "Pb", "Ca", "Pb"], "cell": [[5.524, 0.0, 0.0], [0.0, 5.524, 0.0], [0.0, 0.0, 7.719418]], "positions": [[1.2429, 1.5191, -0.192989], [4.0049, 1.2429, 0.192989], [1.5191, 4.2811, -0.192989], [4.2811, 4.0049, 0.192989], [0.276195, 0.0, 1.929854], [2.485805, 2.762, 1.929854], [1.2429, 1.5191, 4.052698], [4.0049, 1.2429, 3.66672], [1.5191, 4.2811, 4.052698], [4.2811, 4.0049, 3.66672], [-0.276195, 0.0, 5.789563], [3.038195, 2.762, 5.789563], [0.0, 0.0, 0.0], [2.762, 2.762, 0.0], [0.0, 0.0, 3.859709], [2.762, 2.762, 3.859709], [2.762, 0.0, 1.929854], [0.0, 2.762, 1.929854], [2.762, 0.0, 5.789563], [0.0, 2.762, 5.789563]]}, "structure_after_relaxing_A": {"symbols": ["O", "O", "O", "O", "O", "O", "O", "O", "O", "O", "O", "O", "Ti", "Ti", "Ti", "Ti", "Ca", "Pb", "Ca", "Pb"], "cell": [[5.524, 0.0, 0.0], [0.0, 5.524, 0.0], [0.0, 0.0, 7.717005]], "positions": [[1.298219, 1.463581, 7.555056], [3.999332, 1.23695, 0.283297], [1.524668, 4.28705, 7.433708], [4.225781, 4.060419, 0.161949], [0.344704, -0.063634, 1.929251], [2.504294, 2.915068, 1.929251], [1.298219, 1.463581, 4.020451], [3.999332, 1.23695, 3.575205], [1.524668, 4.28705, 4.141799], [4.225781, 4.060419, 3.696554], [5.179296, 0.063634, 5.787753], [3.019706, 2.608932, 5.787753], [0.0, 0.0, 0.0], [2.762, 2.762, 0.0], [0.0, 0.0, 3.858502], [2.762, 2.762, 3.858502], [2.765308, -0.120546, 1.929251], [-0.045822, 2.698813, 1.929251], [2.758692, 0.120546, 5.787753], [0.045822, 2.825187, 5.787753]]}}, {"material": "KTaO₃", "is_an_ordered_model_of_an_alloy": false, "strains_along_the_cell_vectors_in_the_plane_percent": [-2.11, -2.11], "principal_strains_in_the_plane_percent": [-2.11, -2.11], "strain_along_the_growth_percent": 0.8, "mean_bonds_A": {"Ta–O": 1.972}, "mean_B_O_B_angles_degrees": {"in the plane": 179.8, "across the plane": 180.0}, "electronic_permittivity_r2scan": 4.86, "share_of_exact_exchange": 0.206, "orbitals_of_the_edges_r2scan": {"valence": {"O 2p": 0.999}, "conduction": {"Ta 5d": 1.0}}, "gap_eV": {"r²SCAN": 2.68, "HSE06": 3.64, "dielectric-dependent hybrid": 3.999, "that hybrid with spin–orbit coupling": 3.854}, "structure_before_relaxing_A": {"symbols": ["O", "O", "O", "O", "O", "O", "O", "O", "O", "O", "O", "O", "Ta", "Ta", "Ta", "Ta", "K", "K", "K", "K"], "cell": [[5.524, 0.0, 0.0], [0.0, 5.524, 0.0], [0.0, 0.0, 8.082705]], "positions": [[1.2429, 1.5191, -0.202078], [4.0049, 1.2429, 0.202078], [1.5191, 4.2811, -0.202078], [4.2811, 4.0049, 0.202078], [0.276186, 0.0, 2.020676], [2.485814, 2.762, 2.020676], [1.2429, 1.5191, 4.24343], [4.0049, 1.2429, 3.839274], [1.5191, 4.2811, 4.24343], [4.2811, 4.0049, 3.839274], [-0.276186, 0.0, 6.062029], [3.038186, 2.762, 6.062029], [0.0, 0.0, 0.0], [2.762, 2.762, 0.0], [0.0, 0.0, 4.041352], [2.762, 2.762, 4.041352], [2.762, 0.0, 2.020676], [0.0, 2.762, 2.020676], [2.762, 0.0, 6.062029], [0.0, 2.762, 6.062029]]}, "structure_after_relaxing_A": {"symbols": ["O", "O", "O", "O", "O", "O", "O", "O", "O", "O", "O", "O", "Ta", "Ta", "Ta", "Ta", "K", "K", "K", "K"], "cell": [[5.524, 0.0, 0.0], [0.0, 5.524, 0.0], [0.0, 0.0, 8.043456]], "positions": [[1.378832, 1.383162, 8.042561], [4.140832, 1.378838, 0.000896], [1.383168, 4.145162, 8.042561], [4.145168, 4.140838, 0.000896], [0.00083, 0.000186, 2.010864], [2.76117, 2.762186, 2.010864], [1.378832, 1.383162, 4.022624], [4.140832, 1.378838, 4.020832], [1.383168, 4.145162, 4.022624], [4.145168, 4.140838, 4.020832], [5.52317, -0.000186, 6.032592], [2.76283, 2.761814, 6.032592], [0.0, 0.0, -0.0], [2.762, 2.762, -0.0], [0.0, 0.0, 4.021728], [2.762, 2.762, 4.021728], [2.761977, -3e-06, 2.010864], [2.3e-05, 2.761997, 2.010864], [2.762023, 3e-06, 6.032592], [-2.3e-05, 2.762003, 6.032592]]}}], "superlattice": {"thicknesses_A": {"Ca₀.₅Pb₀.₅TiO₃": 21.2, "KTaO₃": 26.1}, "atoms_held": [1, 3, 6, 8, 11, 14, 17, 20, 23, 26, 29, 31, 34, 36, 39, 42, 45, 48, 51, 53, 56, 59, 63, 66, 70, 73, 76, 79, 82, 85, 89, 92, 95, 98, 102, 105, 108, 111, 115, 118], "structure_before_relaxing_A": {"symbols": ["O", "O", "O", "O", "O", "O", "O", "O", "O", "O", "O", "O", "O", "O", "O", "O", "O", "O", "O", "O", "O", "O", "O", "O", "O", "O", "O", "O", "O", "O", "O", "O", "O", "Ti", "Ti", "Ti", "Ti", "Ti", "Ti", "Ti", "Ti", "Ti", "Ti", "Ti", "Ca", "Ca", "Ca", "Pb", "Pb", "Pb", "Ca", "Ca", "Pb", "Pb", "Pb", "O", "O", "O", "O", "O", "O", "O", "O", "O", "O", "O", "O", "O", "O", "O", "O", "O", "O", "O", "O", "O", "O", "O", "O", "O", "O", "O", "O", "O", "O", "O", "O", "O", "O", "O", "O", "O", "O", "O", "Ta", "Ta", "Ta", "Ta", "Ta", "Ta", "Ta", "Ta", "Ta", "Ta", "Ta", "Ta", "Ta", "K", "K", "K", "K", "K", "K", "K", "K", "K", "K", "K", "K", "K"], "cell": [[5.524, 0.0, 0.0], [0.0, 5.524, 0.0], [0.0, 0.0, 47.362996]], "positions": [[1.298219, 1.463581, 47.201047], [1.298219, 1.463581, 7.555056], [1.298219, 1.463581, 15.272061], [3.999332, 1.23695, 8.000302], [3.999332, 1.23695, 15.717307], [1.524668, 4.28705, 47.079699], [1.524668, 4.28705, 7.433708], [1.524668, 4.28705, 15.150713], [4.225781, 4.060419, 7.878954], [4.225781, 4.060419, 15.595959], [0.344704, 5.460366, 1.929251], [0.344704, 5.460366, 9.646256], [0.344704, 5.460366, 17.363261], [2.504294, 2.915068, 1.929251], [2.504294, 2.915068, 9.646256], [2.504294, 2.915068, 17.363261], [1.298219, 1.463581, 4.020451], [1.298219, 1.463581, 11.737456], [1.298219, 1.463581, 19.454461], [3.999332, 1.23695, 3.575205], [3.999332, 1.23695, 11.29221], [3.999332, 1.23695, 19.009215], [1.524668, 4.28705, 4.141799], [1.524668, 4.28705, 11.858804], [1.524668, 4.28705, 19.575809], [4.225781, 4.060419, 3.696554], [4.225781, 4.060419, 11.413559], [4.225781, 4.060419, 19.130564], [5.179296, 0.063634, 5.787753], [5.179296, 0.063634, 13.504758], [3.019706, 2.608932, 5.787753], [3.019706, 2.608932, 13.504758], [3.019706, 2.608932, 21.221763], [0.0, 0.0, 0.0], [0.0, 0.0, 7.717005], [0.0, 0.0, 15.43401], [2.762, 2.762, 7.717005], [2.762, 2.762, 15.43401], [0.0, 0.0, 3.858502], [0.0, 0.0, 11.575507], [0.0, 0.0, 19.292512], [2.762, 2.762, 3.858502], [2.762, 2.762, 11.575507], [2.762, 2.762, 19.292512], [2.765308, 5.403454, 1.929251], [2.765308, 5.403454, 9.646256], [2.765308, 5.403454, 17.363261], [5.478178, 2.698813, 1.929251], [5.478178, 2.698813, 9.646256], [5.478178, 2.698813, 17.363261], [2.758692, 0.120546, 5.787753], [2.758692, 0.120546, 13.504758], [0.045822, 2.825187, 5.787753], [0.045822, 2.825187, 13.504758], [0.045822, 2.825187, 21.221763], [1.378832, 1.383162, 23.231733], [1.378832, 1.383162, 31.275189], [1.378832, 1.383162, 39.318645], [4.140832, 1.378838, 23.233524], [4.140832, 1.378838, 31.27698], [4.140832, 1.378838, 39.320436], [4.140832, 1.378838, 0.000896], [1.383168, 4.145162, 23.231733], [1.383168, 4.145162, 31.275189], [1.383168, 4.145162, 39.318645], [4.145168, 4.140838, 23.233524], [4.145168, 4.140838, 31.27698], [4.145168, 4.140838, 39.320436], [4.145168, 4.140838, 0.000896], [0.00083, 0.000186, 25.243492], [0.00083, 0.000186, 33.286948], [0.00083, 0.000186, 41.330404], [2.76117, 2.762186, 25.243492], [2.76117, 2.762186, 33.286948], [2.76117, 2.762186, 41.330404], [1.378832, 1.383162, 27.255252], [1.378832, 1.383162, 35.298708], [1.378832, 1.383162, 43.342164], [4.140832, 1.378838, 27.25346], [4.140832, 1.378838, 35.296916], [4.140832, 1.378838, 43.340372], [1.383168, 4.145162, 27.255252], [1.383168, 4.145162, 35.298708], [1.383168, 4.145162, 43.342164], [4.145168, 4.140838, 27.25346], [4.145168, 4.140838, 35.296916], [4.145168, 4.140838, 43.340372], [5.52317, 5.523814, 21.221764], [5.52317, 5.523814, 29.26522], [5.52317, 5.523814, 37.308676], [5.52317, 5.523814, 45.352132], [2.76283, 2.761814, 29.26522], [2.76283, 2.761814, 37.308676], [2.76283, 2.761814, 45.352132], [0.0, 0.0, 23.232628], [0.0, 0.0, 31.276084], [0.0, 0.0, 39.31954], [2.762, 2.762, 23.232628], [2.762, 2.762, 31.276084], [2.762, 2.762, 39.31954], [2.762, 2.762, -0.0], [0.0, 0.0, 27.254356], [0.0, 0.0, 35.297812], [0.0, 0.0, 43.341268], [2.762, 2.762, 27.254356], [2.762, 2.762, 35.297812], [2.762, 2.762, 43.341268], [2.761977, 5.523997, 25.243492], [2.761977, 5.523997, 33.286948], [2.761977, 5.523997, 41.330404], [2.3e-05, 2.761997, 25.243492], [2.3e-05, 2.761997, 33.286948], [2.3e-05, 2.761997, 41.330404], [2.762023, 3e-06, 21.221764], [2.762023, 3e-06, 29.26522], [2.762023, 3e-06, 37.308676], [2.762023, 3e-06, 45.352132], [5.523977, 2.762003, 29.26522], [5.523977, 2.762003, 37.308676], [5.523977, 2.762003, 45.352132]]}, "structure_after_relaxing_A": {"symbols": ["O", "O", "O", "O", "O", "O", "O", "O", "O", "O", "O", "O", "O", "O", "O", "O", "O", "O", "O", "O", "O", "O", "O", "O", "O", "O", "O", "O", "O", "O", "O", "O", "O", "Ti", "Ti", "Ti", "Ti", "Ti", "Ti", "Ti", "Ti", "Ti", "Ti", "Ti", "Ca", "Ca", "Ca", "Pb", "Pb", "Pb", "Ca", "Ca", "Pb", "Pb", "Pb", "O", "O", "O", "O", "O", "O", "O", "O", "O", "O", "O", "O", "O", "O", "O", "O", "O", "O", "O", "O", "O", "O", "O", "O", "O", "O", "O", "O", "O", "O", "O", "O", "O", "O", "O", "O", "O", "O", "O", "Ta", "Ta", "Ta", "Ta", "Ta", "Ta", "Ta", "Ta", "Ta", "Ta", "Ta", "Ta", "Ta", "K", "K", "K", "K", "K", "K", "K", "K", "K", "K", "K", "K", "K"], "cell": [[5.524, 0.0, 0.0], [0.0, 5.524, 0.0], [0.0, 0.0, 47.362996]], "positions": [[1.425049, 1.295774, 47.374543], [1.298219, 1.463581, 7.555056], [1.271893, 1.461008, 15.284704], [3.999332, 1.23695, 8.000302], [3.968249, 1.167598, 15.695143], [1.336155, 4.101237, 47.258611], [1.524668, 4.28705, 7.433708], [1.564766, 4.279948, 15.163958], [4.225781, 4.060419, 7.878954], [4.263385, 4.001191, 15.552443], [0.238154, 5.38738, 1.936374], [0.344704, 5.460366, 9.646256], [0.283586, 5.44054, 17.345499], [2.602648, 2.848343, 1.941471], [2.504294, 2.915068, 9.646256], [2.548461, 2.893502, 17.350982], [1.251928, 1.47233, 3.971552], [1.298219, 1.463581, 11.737456], [1.290931, 1.432153, 19.327941], [3.93851, 1.134366, 3.618919], [3.999332, 1.23695, 11.29221], [4.042755, 1.317426, 19.074401], [1.597416, 4.297696, 4.108246], [1.524668, 4.28705, 11.858804], [1.346323, 4.143206, 19.406246], [4.304969, 3.950353, 3.774687], [4.225781, 4.060419, 11.413559], [4.126402, 4.123519, 19.174713], [5.195423, 0.037862, 5.794391], [5.179296, 0.063634, 13.504758], [3.010677, 2.581776, 5.792389], [3.019706, 2.608932, 13.504758], [2.783392, 2.724394, 21.276476], [-0.009052, 0.031955, -0.063152], [0.0, 0.0, 7.717005], [-0.051056, 0.069732, 15.423983], [2.762, 2.762, 7.717005], [2.75958, 2.834885, 15.410487], [-0.072416, 0.105492, 3.842641], [0.0, 0.0, 11.575507], [0.057246, -0.056716, 19.266784], [2.749897, 2.862438, 3.887094], [2.762, 2.762, 11.575507], [2.819356, 2.712922, 19.260412], [2.652141, 5.575758, 1.901598], [2.765308, 5.403454, 9.646256], [2.747592, 5.431964, 17.378429], [5.498681, 2.85846, 1.934435], [5.478178, 2.698813, 9.646256], [5.542918, 2.738088, 17.360275], [2.738766, 0.16927, 5.788955], [2.758692, 0.120546, 13.504758], [0.02558, 2.881088, 5.792171], [0.045822, 2.825187, 13.504758], [0.127881, 2.719647, 21.089759], [1.367073, 1.388779, 23.252988], [1.378832, 1.383162, 31.275189], [1.382238, 1.382221, 39.314988], [4.140388, 1.379943, 23.316891], [4.140832, 1.378838, 31.27698], [4.14067, 1.382518, 39.322555], [4.137718, 1.342972, 0.15699], [1.359263, 4.122128, 23.220953], [1.383168, 4.145162, 31.275189], [1.38215, 4.140498, 39.310757], [4.124304, 4.153803, 23.28413], [4.145168, 4.140838, 31.27698], [4.140203, 4.140758, 39.318888], [4.109203, 4.168602, 0.096812], [0.01916, -0.011402, 25.273031], [0.00083, 0.000186, 33.286948], [0.010346, -0.007513, 41.321493], [2.740901, 2.769904, 25.272261], [2.76117, 2.762186, 33.286948], [2.748864, 2.767269, 41.321619], [1.380821, 1.380152, 27.278941], [1.378832, 1.383162, 35.298708], [1.379238, 1.381929, 43.343645], [4.142358, 1.379492, 27.263448], [4.140832, 1.378838, 35.296916], [4.138997, 1.37899, 43.301036], [1.381448, 4.141873, 27.286272], [1.383168, 4.145162, 35.298708], [1.381247, 4.140076, 43.36329], [4.142686, 4.141566, 27.270519], [4.145168, 4.140838, 35.296916], [4.141373, 4.138472, 43.325949], [5.459702, 5.573776, 21.284315], [5.519766, 5.525043, 29.277873], [5.52317, 5.523814, 37.308676], [5.474902, 5.548774, 45.342598], [2.76592, 2.759816, 29.277797], [2.76283, 2.761814, 37.308676], [2.815283, 2.728028, 45.332911], [0.008488, -0.010039, 23.255647], [0.0, 0.0, 31.276084], [9.7e-05, -0.001249, 39.335522], [2.790077, 2.749904, 23.263838], [2.762, 2.762, 31.276084], [2.760606, 2.761629, 39.288813], [2.734132, 2.785611, -0.086388], [0.001581, -0.002326, 27.268981], [0.0, 0.0, 35.297812], [-0.006063, 0.001822, 43.373008], [2.761303, 2.760943, 27.272616], [2.762, 2.762, 35.297812], [2.761193, 2.760634, 43.282177], [2.764354, 5.520385, 25.275419], [2.761977, 5.523997, 33.286948], [2.760684, 5.523144, 41.321397], [0.004336, 2.757354, 25.27793], [2.3e-05, 2.761997, 33.286948], [-0.001958, 2.761009, 41.321305], [2.783163, -0.019183, 21.203044], [2.762403, -0.000695, 29.276129], [2.762023, 3e-06, 37.308676], [2.752966, -0.001664, 45.35121], [5.524005, 2.760971, 29.276163], [5.523977, 2.762003, 37.308676], [5.51671, 2.765521, 45.351071]]}}, "run_times": ["r²SCAN relaxation of a strained layer in the DFT code, 4 runs (20 atoms): 23 to 65 s each on 16 vCPUs (AMD EPYC).", "r²SCAN bands and permittivity of a strained layer in the DFT code, 2 runs (20 atoms): 101 to 131 s each on 16 vCPUs (AMD EPYC, Intel Xeon).", "r²SCAN, HSE06, dielectric-dependent hybrid and spin–orbit levels of a strained layer in the DFT code, 2 runs (20 atoms): 138 to 190 s each on 16 vCPUs (AMD EPYC, Intel Xeon).", "r²SCAN relaxation of the superlattice (120 atoms): 315 s on 16 vCPUs (AMD EPYC)."]}